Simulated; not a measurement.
{"formula": "C18H20O", "space_group": "P-1", "property": "effective masses", "method": {"name": "r²SCAN+rVV10 without spin–orbit coupling or phonons, as the bare bands' conductivity masses, averaged over each edge's carriers at 300 K", "program": "The DFT code and BoltzTraP2 26.3.1"}, "notes": ["A carrier's mass is the harmonic mean over directions.", "The distance to the next band is the least at one k-point, among the states within 0.1 eV of the edge.", "A density-of-states mass gives the effective density of states at 300 K, and can lie under the conductivity mass where a band isn't parabolic.", "Values are capped at 50 mₑ. A heavier mass is only rough, and the interpolation's noise can make it far too light.", "Coordinates of k are in the reciprocal axes of the conventional cell.", "The remaining notes are on the crystal's structure and ground state.", "In a crystal of molecules, the gap in r²SCAN+rVV10 was typically 35 to 45% narrower than by G₀W₀ in our tests."], "caution": "The crystal's structure or ground state is in some doubt; see the notes after the results.", "values": {"electron_mass_mₑ": 17, "electron_masses_by_direction_mₑ": {"at 6° from b": 8.7, "at 2° from a": 17, "normal to the ab plane": "over 50"}, "electron_density_of_states_mass_mₑ": 9.4, "effective_density_of_conduction_states_at_300_K_per_cm3": 7.3e+20, "conduction_bottom_at": "zone-boundary point k = (0, 0, 0.5)", "distance_to_the_next_conduction_band_eV": 0.24, "hole_mass_mₑ": 18, "hole_masses_by_direction_mₑ": {"at 8° from a": 12, "at 20° from b": 23, "at 17° from the normal to the ab plane": 31}, "hole_density_of_states_mass_mₑ": 7.6, "effective_density_of_valence_states_at_300_K_per_cm3": 5.2e+20, "valence_top_at": "zone-boundary point k = (0.5, −0.5, 0)", "distance_to_the_next_valence_band_eV": 0.13}, "structure": {"cell": {"a": 6.698, "b": 9.964, "c": 11.115, "alpha": 67.95, "beta": 76.35, "gamma": 85.64}, "sites": [["C", "2i", -0.0111, 0.3499, 0.3657], ["C", "2i", 0.0594, 0.432, 0.8177], ["C", "2i", 0.1125, 0.5753, 0.7355], ["C", "2i", 0.0784, 0.8989, 0.1503], ["C", "2i", 0.0967, 0.637, 0.203], ["C", "2i", 0.1673, 0.3569, 0.9286], ["C", "2i", 0.1437, 0.4175, 0.3889], ["C", "2i", 0.1801, 0.8698, 0.5938], ["C", "2i", 0.1578, 0.7894, 0.1129], ["C", "2i", 0.1982, 0.5614, 0.3058], ["C", "2i", 0.2545, 0.3368, 0.4971], ["C", "2i", 0.3071, 0.8099, 0.9856], ["C", "2i", 0.388, 0.9464, 0.8962], ["C", "2i", 0.3702, 0.6316, 0.3272], ["C", "2i", 0.3766, 0.6894, 0.9523], ["C", "2i", 0.3978, 0.1609, 0.2502], ["C", "2i", 0.5326, 0.9607, 0.7797], ["C", "2i", 0.4771, 0.2965, 0.1635], ["H", "2i", -0.0275, 0.8771, 0.2458], ["H", "2i", 0.0701, 0.349, 0.0254], ["H", "2i", 0.1246, 0.8557, 0.6988], ["H", "2i", 0.1147, 1.0115, 0.0888], ["H", "2i", 0.1703, 0.9832, 0.5318], ["H", "2i", 0.2324, 0.6278, 0.753], ["H", "2i", 0.2021, 0.2246, 0.5473], ["H", "2i", 0.3073, 0.4152, 0.9144], ["H", "2i", 0.2091, 0.2466, 0.9356], ["H", "2i", 0.2308, 0.3867, 0.5717], ["H", "2i", 0.3399, 0.8351, 0.578], ["H", "2i", 0.3393, 0.0423, 0.9185], ["H", "2i", 0.3213, 0.6571, 0.4174], ["H", "2i", 0.2821, 0.1505, 0.3397], ["H", "2i", 0.3154, 0.583, 0.0191], ["H", "2i", 0.4204, 0.3378, 0.4569], ["H", "2i", 0.4225, 0.7317, 0.2437], ["H", "2i", 0.4229, 0.3915, 0.1863], ["H", "2i", 0.5015, 0.5598, 0.3406], ["H", "2i", 0.4057, 0.933, 0.2873], ["O", "2i", 0.0537, 0.7924, 0.5546]], "relaxed_in": "r²SCAN+rVV10", "starting_structure": "a measured one from the Crystallography Open Database"}, "ground_state": {"method": "r²SCAN+rVV10", "program": "dft", "energy_above_hull_meV_per_atom": 147, "magnetic_order": "none"}, "notes_on_the_results": {"notes": ["Electrons, whose edge lies at the zone-boundary point k = (0, 0, 0.5): 8.72 mₑ at 6° from b, 17.1 at 2° from a and 430 normal to the ab plane, with a harmonic mean of 17.1. Their density-of-states mass, with all bands and valleys, is 9.44 mₑ. At the edge's own wavevector, the next band lies 0.56 eV higher. Among the states within 0.1 eV of the edge, that vertical distance falls to about 0.24 eV.", "The remaining notes are on the crystal's structure and ground state.", "Its volume ends 9% smaller and its cell's a ends 8% shorter than in the measured structure from which it began. The calculation leaves out thermal and zero-point expansion."], "on_the_method": {"known_error": "We have no test on crystals of molecules or on bands as narrow as its electrons' and holes', whose masses depend strongly on the functional, and whose real carriers often hop as small polarons."}}, "run_times": {"this_property": ["r²SCAN+rVV10 single point with band energies, 4 runs (78 atoms, 16 k-points): from 12 s (bands at 50 k-points) to 1.8 min (bands at 320 k-points) on 16 vCPUs, summing to 4.3 min.", "BoltzTraP2, band interpolation and Boltzmann transport (78 atoms, 6 bands, 102 irreducible k-points): 3 s on 4 vCPUs (AMD EPYC).", "Together these used 69 vCPU-minutes."]}}